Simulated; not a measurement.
{"step": "SiBrI2* → SiI2* + Br*", "face": "Mo₃Si(110)", "about": "Part of a network of reactions for the thermal atomic layer deposition of Mo3Si on itself. The slab was cut from the crystal at rev-vdW-DF2's lattice (a = 4.891 Å), and is 6.7 Å thick, with its lowest 44% of atoms held and Si outermost. In rev-vdW-DF2 it had the lowest surface energy of 15 endings of 5 low-index faces that aren't polar, each in its smallest cell, at chemical potentials midway between those of the film's equilibria with its two neighbouring solids. In rev-vdW-DF2's tests of this slab with Cl, CO and an adatom, a finer k-mesh than the energies' moved an energy of adsorption by up to 0.008 eV (0.5%), a wider cell (where the site was the same) by 0.005 eV (0.3%), and more held layers by 0.05 eV (3.1%), where the percentages are of those energies' mean size.", "method": "Plane-wave PAW DFT in our DFT code. rev-vdW-DF2 made the structures and vibrations, from starts that learned potentials proposed, and r²SCAN+rVV10, optB88-vdW and RPBE are single points on those structures. optB88-vdW is close kin to rev-vdW-DF2, so their agreement shows little, and RPBE has no dispersion, so it binds large fragments too weakly. A star marks what is adsorbed. Each fragment is alone in its cell on a clean face, where a film that grows is crowded and rough. Energies are electronic, with no zero-point energy unless they say so. The slab is Mo48Si24, with its lowest 32 atoms held, in a cell of 1.35 nm² by 22.5 Å, with a dipole correction. Its k-mesh is 2×2 shifted for structures and 3×3 shifted for energies, which are extrapolated from a Gaussian smearing of 0.2 eV. Each energy had a search for lower electronic states. rev-vdW-DF2's also tested for a magnet, and the other methods have spin only where it found one. Wavenumbers are with the slab held still, so by the reduced mass the stretch of a bond to one of its atoms is too low, by up to about half where that atom is much the lighter. Reactants and products are each at their lowest found, and apart, from runs that aren't among those timed here. Atoms count as bonded within 1.22 times the sum of their covalent radii plus 0.1 Å, and hollows of different stacking aren't told apart.", "search": "The learned potential PET-MAD began 18 scans and 40 guesses with the bonds half made, and refined the lowest, which it also tried at 24 other places. Another learned potential climbed from 32 copies of the lowest tops. DFT tried 2 of the lowest paths, and a lower one may exist. Moves between sites and conformers are taken to be faster than the step. One calculator jumped between all these structures, which is the likely cause of any warning on its trajectory's energy.", "known_errors": ["Against 15 barriers of small molecules on Ru, Rh, Ir and NiAl, derived from measurements (three are those of functionals that match molecular beams, one of them RPBE), the mean absolute error was 0.41 eV (46% of the mean size) in rev-vdW-DF2, 0.50 (55%) in r²SCAN+rVV10, 0.35 (39%) in optB88-vdW and 0.16 (18%) in RPBE. On average rev-vdW-DF2 put the 7 from the gas 0.56 eV (77%) too low, the 5 splittings on the surface 0.29 eV (31%) too low and the 3 recombinations 0.28 eV (22%) too high. In rev-vdW-DF2, 29 differences between them of over 0.2 eV (0.87 on average) were 58% off, and 86% had the right sign. So rev-vdW-DF2 missed our pass mark (0.2 eV and 25%, with differences under 50% off and 85% right in sign). RPBE met it. Trends between faces are barely tested. No measured case had a halogen, a precursor or a large ligand, or was on Mo or a silicide.", "A random 162 steps were searched again on PET-MAD alone, about three times as hard and from another seed. In rev-vdW-DF2 its top was over 0.1 eV lower (about 14% of a typical barrier) in 24, and that much higher in 11. Only 10 of the lower ones were converged saddles that lead to the products, and those were at most 0.5 eV lower.", "As a test of the program alone, VASP made r²SCAN+rVV10 single points on the same structures for 1099 steps of smaller fragments without spin. Its barriers differed from our DFT code's by a mean 0.004 eV (0.6% of their mean size), and by at most 0.03."], "outcome": "The top is a saddle that was converged on DFT's forces, with a negative curvature along its mode. DFT relaxations from its two sides gave the structures before and after it. Those could stop at 0.05 eV/Å, so either may be a shelf and no true minimum.", "top_above_the_reactants_eV": {"rev-vdW-DF2": 0.42, "r²SCAN+rVV10": 0.46, "optB88-vdW": 0.4, "RPBE": 0.42, "range": "0.06 eV, 14% of their mean size (0.06 eV without RPBE)"}, "reaction_energy_eV": {"rev-vdW-DF2": 0.05, "r²SCAN+rVV10": 0.16, "optB88-vdW": 0.07, "RPBE": 0.23, "range": "0.18 eV, 141% of their mean size (0.11 eV without RPBE)", "signs": "agree"}, "rates": {"about": "By transition-state theory, at kT/h over the highest in free energy of the top and the two sides, with no tunnelling, diffusion or count of equivalent paths. Where two fragments meet, a constant is per site, and is to be multiplied by both coverages. The adsorbate's atoms vibrate harmonically on a rigid slab, with imaginary modes and those under 50 cm⁻¹ raised to that, which understates the entropy of what is loosely bound.", "°C": [200, 300, 400], "forward": {"rev-vdW-DF2_zero_point_change_to_the_top_eV": -0.01, "rev-vdW-DF2_prefactor_over_the_top_at_300_°C_per_s": "4.8e+12", "log10_rate_constant_per_s": {"rev-vdW-DF2": [8.3, 9.1, 9.6], "r²SCAN+rVV10": [7.9, 8.7, 9.3], "optB88-vdW": [8.5, 9.3, 9.8], "RPBE": [8.3, 9.1, 9.6], "range": [0.6, 0.6, 0.5], "range_without_RPBE": [0.6, 0.6, 0.5]}}, "backward": {"rev-vdW-DF2_zero_point_change_to_the_top_eV": 0.0, "rev-vdW-DF2_prefactor_over_the_top_at_300_°C_per_s": "1.9e+12", "log10_rate_constant_per_s": {"rev-vdW-DF2": [8.3, 9.0, 9.5], "r²SCAN+rVV10": [9.1, 9.6, 10.0], "optB88-vdW": [8.7, 9.4, 9.8], "RPBE": [10.2, 10.6, 10.8], "range": [1.9, 1.6, 1.3], "range_without_RPBE": [0.8, 0.6, 0.5]}}}, "in_rev-vdW-DF2": {"apart": {"SiBrI2*": "Si to 1 Mo; I to 1 Mo (×2)", "Br*": "Br to 1 Mo and 1 Si", "SiI2*": "I to 1 Mo (×2); Si to 1 Mo and 1 Si"}, "along_the_path": {"before": {"eV_against_the_top_on_the_structures_mesh": -0.24, "parting_Br1–Si2_Å": 2.43, "bonded": "Br to 1 Mo; Si to 1 Mo and 1 Si; I to 1 Mo"}, "top": {"eV_against_the_top_on_the_structures_mesh": 0.0, "parting_Br1–Si2_Å": 3.21, "bonded": "Br to 1 Mo; Si to 1 Mo and 1 Si; I to 1 Mo"}, "after": {"eV_against_the_top_on_the_structures_mesh": -0.08, "parting_Br1–Si2_Å": 4.13, "bonded": "Br to 1 Mo; Si to 1 Mo and 1 Si; I to 1 Mo"}}, "at_the_top": {"bonds_to_the_slab_Å": {"Br1–Mo(s)": [2.68], "Si2–Mo(s)": [2.41], "Si2–Si(s)": [2.79], "I3–Mo(s)": [2.97]}, "own_bonds_Å": {"Si2–I3": 2.59, "Si2–I4": 2.48}, "bader_charge_e": -0.53, "bader_charges_e": {"Br1": -0.51, "Si2": 0.74, "I3": -0.34, "I4": -0.41}, "work_function_eV": {"clean": 4.7, "with_it": 4.9}, "d_band_centre_of_the_bonded_atoms_when_clean_eV": -0.28, "largest_move_of_a_slab_atom_Å": 0.16, "wavenumbers_cm-1": "82i 23 27 35 49 63 76 85 113 142 290 398", "structure_Å": "Br1 0.00 0.00 2.19; Si2 -3.19 -0.07 1.80; I3 -3.49 2.41 2.48; I4 -3.94 -1.38 3.77; Mo(s) 0.24 -0.35 -0.46; Mo(s) -2.91 -0.59 -0.54; Si(s) -5.31 0.25 0.02; Mo(s) -3.74 2.46 -0.48"}}, "run_times": ["a search for a fragment's poses with the learned potential PET-MAD (76 atoms): 280 s on 16 vCPUs (AMD EPYC).", "a search for a step's saddles with the learned potential PET-MAD (76 atoms): 773 s on 16 vCPUs (AMD EPYC).", "rev-vdW-DF2 search for a saddle and its ends in our DFT code, with the learned potential PET-MAD choosing the steps (76 atoms): 541 s on 16 vCPUs (Intel Xeon).", "rev-vdW-DF2 relaxation of a slab in our DFT code (72 atoms): 31 s on 16 vCPUs (AMD EPYC).", "rev-vdW-DF2 single point on a slab in our DFT code, with a search for lower electronic states, 3 runs (72 to 76 atoms): 19 to 259 s each on 16 vCPUs (AMD EPYC).", "r²SCAN+rVV10 single point on a slab in our DFT code, with a search for lower electronic states, 2 runs (72 to 76 atoms): 95 to 544 s each on 16 vCPUs (AMD EPYC, Intel Xeon).", "optB88-vdW single point on a slab in our DFT code, with a search for lower electronic states, 2 runs (72 to 76 atoms): 30 to 122 s each on 16 vCPUs (AMD EPYC, Intel Xeon).", "RPBE single point on a slab in our DFT code, with a search for lower electronic states, 2 runs (72 to 76 atoms): 39 to 181 s each on 16 vCPUs (AMD EPYC, Intel Xeon).", "searches for saddles and their ends with a learned potential, and not DFT (76 atoms): 18 s on one shared H100.", "rev-vdW-DF2 force constants of an adsorbate by finite differences in our DFT code (76 atoms): 542 s on 16 vCPUs (Intel Xeon)."]}